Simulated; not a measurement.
{"formula": "SrAgAl4", "space_group": "Cmcm", "property": "electric field gradients and quadrupole couplings", "method": {"name": "r²SCAN", "program": "dft", "known_error": "In our tests on 74 crystals, 83 quadrupole couplings of various elements lay typically 10% from the measured ones, and within 25% four times in five, though small ones can be far off."}, "notes": ["The gradients are for atoms at rest. Vzz is the tensor's principal value of largest size. A coupling is the size of eQVzz/h, for the isotope's tabulated quadrupole moment Q (Stone, IAEA, INDC(NDS)-0833, 2021). A site's number counts its element's sites in the structure's order."], "caution": "Some of these results are doubtful; see the notes after them.", "structure": {"cell": {"a": 4.356, "b": 16.109, "c": 7.015}, "sites": [["Sr", "4c", 0, 0.3795, 0.25], ["Ag", "4c", 0, 0.7281, 0.25], ["Al", "4a", 0, 0, 0], ["Al", "4c", 0, 0.5699, 0.25], ["Al", "8f", 0, 0.1759, 0.0592]], "relaxed_in": "r²SCAN", "starting_structure": "a calculated one from the Alexandria database"}, "values": {"sites": {"Sr": {"Vzz_1e21_V_per_m2": 3.64, "asymmetry": 0.28, "isotope": "87Sr", "quadrupole_coupling_size_MHz": 26.8, "highest_NQR_line_MHz": 4.44}, "Ag": {"Vzz_1e21_V_per_m2": 1.01, "asymmetry": 0.14}, "Al1": {"Vzz_1e21_V_per_m2": -1.91, "asymmetry": 0.62, "Vzz_axis": "at 18° to its shortest bond (to Al)", "isotope": "27Al", "quadrupole_coupling_size_MHz": 6.77, "highest_NQR_line_MHz": 1.91}, "Al2": {"Vzz_1e21_V_per_m2": -2.07, "asymmetry": 0.1, "Vzz_axis": "along b (towards a neighbouring Ag)", "isotope": "27Al", "quadrupole_coupling_size_MHz": 7.33, "highest_NQR_line_MHz": 2.19}, "Al3": {"Vzz_1e21_V_per_m2": -2.0, "asymmetry": 0.26, "Vzz_axis": "towards a neighbouring Al", "isotope": "27Al", "quadrupole_coupling_size_MHz": 7.07, "highest_NQR_line_MHz": 2.09}}}, "ground_state": {"method": "r²SCAN", "program": "dft", "energy_above_hull_meV_per_atom": 112, "magnetic_order": "none"}, "notes_on_the_results": {"notes": ["By Löwdin's projections, Al1's p orbital along the axis of Vzz holds 0.75 electrons, and the two across it 0.64 each on average; Al2's p orbital along the axis of Vzz holds 0.79 electrons, and the two across it 0.64 each on average; Al3's p orbital along the axis of Vzz holds 0.83 electrons, and the two across it 0.73 each on average. These counts move charge from anions to cations, so they compare only between sites with like neighbours, and to about 0.03 electron. In our tests an imbalance of under 0.2 electron followed the gradient poorly.", "At Sr and Ag, a coarser mesh of k-points may change the gradient by up to a quarter, or by 0.04 × 10²¹ V/m² where it is small."]}, "run_times": {"this_property": ["r²SCAN single point with electric field gradients, 2 runs (12 atoms): 9 s (756 k-points) and 12 s (360 k-points) on 16 vCPUs (Intel Xeon).", "r²SCAN single point (12 atoms, 360 k-points): 15 s on 16 vCPUs (Intel Xeon).", "Together these used 9.6 vCPU-minutes."]}}